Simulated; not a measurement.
{"subject": "A step of wet etching: the Si–O bond of Si(NH₂)₂(OH)–OSiH₃, attacked in water by HF with HCl, with 3 further water molecules", "context": "The cluster is a free molecule that stands for one site of silicon oxynitride, with no lattice to hold it. The etchant is met in HF–HCl cleans. Clusters and etchants are crossed systematically, so this needn't be a workable etch, and one step's rate isn't a film's etch rate.", "cluster_smiles": "N[Si:1](N)(O)[O:2][SiH3]", "etchant_smiles": "[FH:3].Cl", "numbered_atoms": "1 is the centre, 2 leaves it, and 3 or an atom like it attacks. Protons on N, O, S and halogens are free to move, so the names are of the starting forms.", "total_charge": 0, "method": {"search": "A learned potential (OrbMol-v2), with a correction for the solvent that we fitted to DFT, searched at random for the complexes, intermediates and saddles, with protons passing directly or by way of the other molecules. It kept only paths on which the named etchant breaks the named bond, though a water may bind the centre too, and which leave the cluster's other bonds whole. So an attack by another of the molecules, on another bond or on a capping group may be faster. Most of that search ran on a quicker network that we taught to copy the potential, which then refined the lowest. All structures are closed shells, so no path by way of radicals, or of the solid's own electrons and holes, was searched.", "structures_and_vibrations": "B3LYP-D4 in PySCF, in a C-PCM continuum of water with SMD's radii (but at least 2 Å for metals), then converged the lowest candidates, followed each saddle downhill to both its ends by relaxations in short steps, and gave the vibrations, by differences of its forces. Its basis is def2-SVP on H to F, and def2-TZVP on heavier atoms without the main groups' f functions, with diffuse functions on N, chalcogens and halogens. Every structure, vibration and energy here is from DFT or beyond. ", "energies": "Final energies are single points by PySCF, in the def2-TZVPD basis with density fitting, in SMD's continuum of water at 25 °C, with SMD18's radii for Br and I and at least 2 Å for each metal. Elements past Kr have def2's scalar-relativistic core potentials, and there is no other relativity, no spin–orbit coupling and no counterpoise correction. The second continuum is C-PCM, with 1.2 times the van der Waals radii (1.32 Å for H, and at least 2.4 Å for metals) and no surface tensions. The values in a vacuum are on the same structures. There most ions with two or more negative charges don't bind their last electrons, which only the basis holds in. CCSD(T) is a composite estimate of its basis limit in a vacuum, with ωB97M-V's solvation energy added: Hartree–Fock in quadruple zeta, MP2's correlation extrapolated from triple and quadruple zeta (both by PySCF), and Psi4's DLPNO-CCSD(T) less its local MP2 in triple zeta, with its normal cut-offs, but for a tight one on pairs and looser ones on triples. The bases are jun-cc-pV(n+d)Z for H, B to F and Al to Cl, cc-pwCVnZ for the d block, and aug-cc-pwCVnZ less its highest diffuse shell for the heavier p block, with core potentials from Cu on. The d block's outer cores and the heavier p block's d shells are correlated, and other cores are frozen. On 14 small reactions of ours, the local approximation was 0.014 eV (0.6% of their mean size) from canonical CCSD(T) on average, and at most 0.04 eV (3%), and bound every complex a little too weakly.", "charges_and_bond_orders": "Charges, Wiberg's bond orders (both in intrinsic atomic orbitals) and frontier levels are ωB97M-V's in SMD. Atoms are numbered by their lines in that point's own structure, and angles are in degrees.", "free_energies": "A free energy adds to each method's energy the zero-point and thermal terms of a rigid rotor and harmonic oscillator, with Grimme's free-rotor entropy for soft modes, at 1 mol/L. Each state is the lowest arrangement that was found for it, with no symmetry number or entropy of conformers, so values are for one bond. Changes of conformer and of hydrogen bonds, the moves of protons away from an intermediate's centre or within the reactants' and products' complexes, and a metal's uptake of water are all taken to be fast.", "barriers_and_rates": "The barrier is the largest rise in free energy along the path, from the separate reactants, their complex, or any intermediate that is reached before that rise's top. B3LYP-D4, with estimated thermal terms, judges which minima off the path are so reached. But where such a minimum seemed deep enough to raise the barrier, and its way in lay within about 30 kJ/mol of that top, ωB97M-V at 25 °C settles it for all methods. Every method's barrier is along the path that is lowest by ωB97M-V, which needn't be its own lowest. Rates are Eyring's, with no tunnelling or recrossing. The continuum is that of pure water at 25 °C at every temperature, which is a rough stand-in for a hot or concentrated bath, and its own entropy is counted in the energy. Bringing molecules together costs a gas's entropy here, so a barrier from the separate reactants probably grows too fast with temperature, by roughly 15 kJ/mol in 100 K, and these rates give no reliable activation energy."}, "known_errors": "These calculations missed their check against measurements, in every method. On 31 measured rates of molecules in water, ωB97M-V's barriers are 13 kJ/mol (17%) off on average, which is over a hundredfold in rate. It orders 49 of 53 clearly different pairs of molecules' rates rightly, but its differences are about as far off as the measured ones are large. Against 19 etch rates of Si, Ge and their compounds, each taken as one site's barrier, it's 27 kJ/mol (30%) off, and orders only 16 of 21 clear pairs rightly, so it doesn't predict selectivities. Its 22 activation energies are 30 kJ/mol (51%) too low on average. No molecule tested an oxidation, fluoride's attack on Si, or any bond of Si or Ge but Si–O, and nothing tested HfO₂, ZrO₂, a low-k film or any III–V compound but AlN. For Si–O bonds, ωB97M-V's barriers are 13 kJ/mol (19%) too high on average for four methylsiloxanes with H₃O⁺ and OH⁻, but 30 (30%) too low against six etch rates of silica. In our own tests, three new searches in place of the one, with an earlier and less thorough way of following them up, moved 102 barriers by 4 kJ/mol (6%) on average, 13 of them by over 10, and by at most 26. Converging and vibrating the structures again in a triple-zeta basis on every atom moved 21 smaller cases' barriers by 1.2 kJ/mol (1.4%) on average, and by at most 4. The forces leave out the grid's response. Adding it, on a finer grid, moved 34 structures' free energies by 0.3 kJ/mol on average (0.4% of a typical barrier), and by at most 3.", "separate_reactants": {"about": "The zero of every level is the cluster alone at 1 mol/L, and the etchant together with its waters at 1 mol/L, each in the continuum. That leaves out the coming together of Cl⁻, H₃O⁺ and HF from a dilute bath, whose free energy is +45 kJ/mol by ωB97M-V at 1 mol/L, from three waters round each.", "cluster": {"centre": "Si2", "centre's_charge": 1.85, "centre's_neighbours": [{"atoms": "Si2–O5", "group": "O(Si), which leaves", "length_ang": 1.643, "bond_order": 0.69, "charge": -1.02, "hydrogen_bonds_accepted": 0}, {"atoms": "Si2–N1", "group": "NH₂", "length_ang": 1.702, "bond_order": 0.82, "charge": -1.06, "hydrogen_bonds_accepted": 0, "angle_from_the_leaving_atom": 107}, {"atoms": "Si2–N3", "group": "NH₂", "length_ang": 1.7, "bond_order": 0.83, "charge": -1.06, "hydrogen_bonds_accepted": 0, "angle_from_the_leaving_atom": 117}, {"atoms": "Si2–O4", "group": "OH", "length_ang": 1.658, "bond_order": 0.72, "charge": -0.92, "hydrogen_bonds_accepted": 0, "angle_from_the_leaving_atom": 101}], "highest_filled_eV": -9.888, "lowest_empty_eV": 0.752}, "etchant_with_its_waters": {"molecules": "Cl⁻ + HF + H₃O⁺ + 2 H₂O", "highest_filled_eV": -9.801, "imaginary_modes_counted_as_real_per_cm": ["38i"]}}, "mechanism": "associative: the centre takes a new group, and the bond breaks afterwards", "lowest_path_found": [{"point": "the reactants' complex", "molecules": "Si₂H₉N₂O₂⁺ + HF + Cl⁻ + 3 H₂O", "free_energy_at_25_C_kJ_per_mol": {"ωB97M-V": -23.6, "PBE0-D3(BJ)": -29.2, "r²SCAN-D4": -26.4, "LC-ωPBE-D3(BJ)": -22.9, "ωB97M-V in C-PCM": -30.4}, "energy_without_thermal_terms_by_ωB97M-V_kJ_per_mol": -98.4, "centre": "Si2", "centre's_charge": 1.9, "centre's_neighbours": [{"atoms": "Si2–O5", "group": "O(Si), which leaves", "length_ang": 1.609, "bond_order": 0.77, "charge": -1.01, "hydrogen_bonds_accepted": 0}, {"atoms": "Si2–N1", "group": "NH₂", "length_ang": 1.702, "bond_order": 0.82, "charge": -1.03, "hydrogen_bonds_accepted": 1, "angle_from_the_leaving_atom": 118}, {"atoms": "Si2–N3", "group": "NH₃", "length_ang": 1.826, "bond_order": 0.56, "charge": -0.81, "hydrogen_bonds_accepted": 0, "angle_from_the_leaving_atom": 104}, {"atoms": "Si2–O4", "group": "OH", "length_ang": 1.611, "bond_order": 0.83, "charge": -0.92, "hydrogen_bonds_accepted": 0, "angle_from_the_leaving_atom": 108}]}, {"point": "saddle 1", "what": "Between the two ends of its descents, Si2–F7 forms and H23 moves from F7 to O9.", "unstable_mode_per_cm": "193i", "that_mode_mostly_changes": ["Si2–F7", "F7–H23", "O9–H23"], "free_energy_at_25_C_kJ_per_mol": {"ωB97M-V": -12.6, "PBE0-D3(BJ)": -5.2, "r²SCAN-D4": -11.5, "LC-ωPBE-D3(BJ)": -7.9, "ωB97M-V in C-PCM": -17.8}, "energy_without_thermal_terms_by_ωB97M-V_kJ_per_mol": -81.0, "centre": "Si2", "centre's_charge": 1.86, "centre's_neighbours": [{"atoms": "Si2–O5", "group": "O(Si), which leaves", "length_ang": 1.628, "bond_order": 0.72, "charge": -1.01, "hydrogen_bonds_accepted": 0}, {"atoms": "Si2–N1", "group": "NH₂", "length_ang": 1.68, "bond_order": 0.88, "charge": -1.05, "hydrogen_bonds_accepted": 0, "angle_from_the_leaving_atom": 121}, {"atoms": "Si2–N3", "group": "NH₃", "length_ang": 1.88, "bond_order": 0.5, "charge": -0.78, "hydrogen_bonds_accepted": 0, "angle_from_the_leaving_atom": 97}, {"atoms": "Si2–O4", "group": "OH", "length_ang": 1.617, "bond_order": 0.8, "charge": -0.93, "hydrogen_bonds_accepted": 0, "angle_from_the_leaving_atom": 115}, {"atoms": "Si2–F7", "group": "F", "length_ang": 2.379, "bond_order": 0.15, "charge": -0.59, "hydrogen_bonds_accepted": 1, "angle_from_the_leaving_atom": 81}], "other_changing_bonds": [{"atoms": "F7–H23", "length_ang": 1.151, "bond_order": 0.4}, {"atoms": "O9–H23", "length_ang": 1.197, "bond_order": 0.43}]}, {"point": "intermediate 1", "what": "an adduct", "molecules": "Si₂H₉N₂O₂F + Cl⁻ + H₃O⁺ + 2 H₂O", "free_energy_at_25_C_kJ_per_mol": {"ωB97M-V": -61.5, "PBE0-D3(BJ)": -61.7, "r²SCAN-D4": -66.6, "LC-ωPBE-D3(BJ)": -59.2, "ωB97M-V in C-PCM": -63.4}, "energy_without_thermal_terms_by_ωB97M-V_kJ_per_mol": -151.8, "centre": "Si2", "centre's_charge": 1.87, "centre's_neighbours": [{"atoms": "Si2–O5", "group": "O(Si), which leaves", "length_ang": 1.658, "bond_order": 0.69, "charge": -1.02, "hydrogen_bonds_accepted": 0}, {"atoms": "Si2–N1", "group": "NH₂", "length_ang": 1.762, "bond_order": 0.7, "charge": -0.97, "hydrogen_bonds_accepted": 1, "angle_from_the_leaving_atom": 121}, {"atoms": "Si2–N3", "group": "NH₃", "length_ang": 1.96, "bond_order": 0.44, "charge": -0.77, "hydrogen_bonds_accepted": 0, "angle_from_the_leaving_atom": 88}, {"atoms": "Si2–O4", "group": "OH", "length_ang": 1.679, "bond_order": 0.7, "charge": -0.88, "hydrogen_bonds_accepted": 1, "angle_from_the_leaving_atom": 119}, {"atoms": "Si2–F7", "group": "F", "length_ang": 1.711, "bond_order": 0.5, "charge": -0.64, "hydrogen_bonds_accepted": 0, "angle_from_the_leaving_atom": 93}]}, {"point": "saddle 2", "what": "Between the two ends of its descents, H20 moves from O9 to O4.", "unstable_mode_per_cm": "423i", "that_mode_mostly_changes": ["O9–H20", "O4–H20"], "free_energy_at_25_C_kJ_per_mol": {"ωB97M-V": -47.7, "PBE0-D3(BJ)": -44.7, "r²SCAN-D4": -52.4, "LC-ωPBE-D3(BJ)": -45.8, "ωB97M-V in C-PCM": -50.3}, "energy_without_thermal_terms_by_ωB97M-V_kJ_per_mol": -126.1, "note": "By ωB97M-V, with the thermal terms, it lies under a neighbouring minimum, and so is no barrier from that side.", "centre": "Si2", "centre's_charge": 1.87, "centre's_neighbours": [{"atoms": "Si2–O5", "group": "O(Si), which leaves", "length_ang": 1.654, "bond_order": 0.69, "charge": -1.02, "hydrogen_bonds_accepted": 0}, {"atoms": "Si2–N1", "group": "NH₂", "length_ang": 1.722, "bond_order": 0.8, "charge": -1.02, "hydrogen_bonds_accepted": 1, "angle_from_the_leaving_atom": 126}, {"atoms": "Si2–N3", "group": "NH₃", "length_ang": 1.971, "bond_order": 0.43, "charge": -0.77, "hydrogen_bonds_accepted": 0, "angle_from_the_leaving_atom": 87}, {"atoms": "Si2–O4", "group": "OH₂", "length_ang": 1.721, "bond_order": 0.59, "charge": -0.77, "hydrogen_bonds_accepted": 0, "angle_from_the_leaving_atom": 115}, {"atoms": "Si2–F7", "group": "F", "length_ang": 1.691, "bond_order": 0.52, "charge": -0.63, "hydrogen_bonds_accepted": 0, "angle_from_the_leaving_atom": 94}], "other_changing_bonds": [{"atoms": "O4–H20", "length_ang": 1.164, "bond_order": 0.46}, {"atoms": "O9–H20", "length_ang": 1.253, "bond_order": 0.38}]}, {"point": "intermediate 2", "what": "an adduct", "molecules": "Si₂H₁₀N₂O₂F⁺ + Cl⁻ + 3 H₂O", "free_energy_at_25_C_kJ_per_mol": {"ωB97M-V": -47.4, "PBE0-D3(BJ)": -43.3, "r²SCAN-D4": -50.0, "LC-ωPBE-D3(BJ)": -44.0, "ωB97M-V in C-PCM": -51.9}, "energy_without_thermal_terms_by_ωB97M-V_kJ_per_mol": -129.0, "centre": "Si2", "centre's_charge": 1.87, "centre's_neighbours": [{"atoms": "Si2–O5", "group": "O(Si), which leaves", "length_ang": 1.652, "bond_order": 0.7, "charge": -1.02, "hydrogen_bonds_accepted": 0}, {"atoms": "Si2–N1", "group": "NH₂", "length_ang": 1.717, "bond_order": 0.81, "charge": -1.02, "hydrogen_bonds_accepted": 1, "angle_from_the_leaving_atom": 127}, {"atoms": "Si2–N3", "group": "NH₃", "length_ang": 1.966, "bond_order": 0.44, "charge": -0.77, "hydrogen_bonds_accepted": 0, "angle_from_the_leaving_atom": 87}, {"atoms": "Si2–O4", "group": "OH₂", "length_ang": 1.738, "bond_order": 0.56, "charge": -0.74, "hydrogen_bonds_accepted": 0, "angle_from_the_leaving_atom": 114}, {"atoms": "Si2–F7", "group": "F", "length_ang": 1.688, "bond_order": 0.52, "charge": -0.63, "hydrogen_bonds_accepted": 0, "angle_from_the_leaving_atom": 94}]}, {"point": "saddle 3", "what": "Between the two ends of its descents, H16 moves from O4 to O11, H24 moves from O10 to N1 and H26 moves from O11 to O10.", "unstable_mode_per_cm": "582i", "that_mode_mostly_changes": ["O11–H16", "O4–H16"], "free_energy_at_25_C_kJ_per_mol": {"ωB97M-V": -45.4, "PBE0-D3(BJ)": -43.5, "r²SCAN-D4": -51.5, "LC-ωPBE-D3(BJ)": -43.3, "ωB97M-V in C-PCM": -48.4}, "energy_without_thermal_terms_by_ωB97M-V_kJ_per_mol": -125.0, "centre": "Si2", "centre's_charge": 1.86, "centre's_neighbours": [{"atoms": "Si2–O5", "group": "O(Si), which leaves", "length_ang": 1.656, "bond_order": 0.69, "charge": -1.02, "hydrogen_bonds_accepted": 0}, {"atoms": "Si2–N1", "group": "NH₂", "length_ang": 1.724, "bond_order": 0.79, "charge": -1.02, "hydrogen_bonds_accepted": 1, "angle_from_the_leaving_atom": 126}, {"atoms": "Si2–N3", "group": "NH₃", "length_ang": 1.972, "bond_order": 0.43, "charge": -0.77, "hydrogen_bonds_accepted": 0, "angle_from_the_leaving_atom": 87}, {"atoms": "Si2–O4", "group": "OH₂", "length_ang": 1.718, "bond_order": 0.6, "charge": -0.78, "hydrogen_bonds_accepted": 0, "angle_from_the_leaving_atom": 115}, {"atoms": "Si2–F7", "group": "F", "length_ang": 1.694, "bond_order": 0.52, "charge": -0.63, "hydrogen_bonds_accepted": 0, "angle_from_the_leaving_atom": 94}], "other_changing_bonds": [{"atoms": "O4–H16", "length_ang": 1.183, "bond_order": 0.44}, {"atoms": "O10–H26", "length_ang": 1.602, "bond_order": 0.16}, {"atoms": "O11–H16", "length_ang": 1.238, "bond_order": 0.39}]}, {"point": "intermediate 3", "what": "an adduct", "molecules": "Si₂H₁₀N₂O₂F⁺ + Cl⁻ + 3 H₂O", "free_energy_at_25_C_kJ_per_mol": {"ωB97M-V": -108.4, "PBE0-D3(BJ)": -98.4, "r²SCAN-D4": -103.4, "LC-ωPBE-D3(BJ)": -104.4, "ωB97M-V in C-PCM": -114.1}, "energy_without_thermal_terms_by_ωB97M-V_kJ_per_mol": -198.9, "centre": "Si2", "centre's_charge": 1.91, "centre's_neighbours": [{"atoms": "Si2–O5", "group": "O(Si), which leaves", "length_ang": 1.628, "bond_order": 0.7, "charge": -1.02, "hydrogen_bonds_accepted": 0}, {"atoms": "Si2–N1", "group": "NH₃", "length_ang": 1.917, "bond_order": 0.48, "charge": -0.77, "hydrogen_bonds_accepted": 0, "angle_from_the_leaving_atom": 90}, {"atoms": "Si2–N3", "group": "NH₃", "length_ang": 1.937, "bond_order": 0.47, "charge": -0.77, "hydrogen_bonds_accepted": 0, "angle_from_the_leaving_atom": 91}, {"atoms": "Si2–O4", "group": "OH", "length_ang": 1.643, "bond_order": 0.76, "charge": -0.91, "hydrogen_bonds_accepted": 1, "angle_from_the_leaving_atom": 124}, {"atoms": "Si2–F7", "group": "F", "length_ang": 1.636, "bond_order": 0.59, "charge": -0.6, "hydrogen_bonds_accepted": 0, "angle_from_the_leaving_atom": 117}]}, {"point": "saddle 4", "what": "Between the two ends of its descents, Si2–O10 forms.", "unstable_mode_per_cm": "70i", "that_mode_mostly_changes": ["Si2–O10"], "free_energy_at_25_C_kJ_per_mol": {"ωB97M-V": -92.6, "PBE0-D3(BJ)": -79.1, "r²SCAN-D4": -85.4, "LC-ωPBE-D3(BJ)": -87.5, "ωB97M-V in C-PCM": -92.0}, "energy_without_thermal_terms_by_ωB97M-V_kJ_per_mol": -174.8, "centre": "Si2", "centre's_charge": 1.89, "centre's_neighbours": [{"atoms": "Si2–O5", "group": "O(Si), which leaves", "length_ang": 1.654, "bond_order": 0.67, "charge": -1.02, "hydrogen_bonds_accepted": 1}, {"atoms": "Si2–N1", "group": "NH₃", "length_ang": 1.917, "bond_order": 0.48, "charge": -0.76, "hydrogen_bonds_accepted": 0, "angle_from_the_leaving_atom": 97}, {"atoms": "Si2–N3", "group": "NH₃", "length_ang": 1.921, "bond_order": 0.49, "charge": -0.76, "hydrogen_bonds_accepted": 0, "angle_from_the_leaving_atom": 96}, {"atoms": "Si2–O4", "group": "OH", "length_ang": 1.649, "bond_order": 0.75, "charge": -0.92, "hydrogen_bonds_accepted": 0, "angle_from_the_leaving_atom": 110}, {"atoms": "Si2–F7", "group": "F", "length_ang": 1.652, "bond_order": 0.57, "charge": -0.6, "hydrogen_bonds_accepted": 0, "angle_from_the_leaving_atom": 106}, {"atoms": "Si2–O10", "group": "OH₂", "length_ang": 2.903, "bond_order": 0.07, "charge": -0.8, "hydrogen_bonds_accepted": 0, "angle_from_the_leaving_atom": 175}]}, {"point": "intermediate 4", "what": "an adduct", "molecules": "Si₂H₁₂N₂O₃F⁺ + Cl⁻ + 2 H₂O", "free_energy_at_25_C_kJ_per_mol": {"ωB97M-V": -108.2, "PBE0-D3(BJ)": -95.9, "r²SCAN-D4": -104.1, "LC-ωPBE-D3(BJ)": -105.6, "ωB97M-V in C-PCM": -112.2}, "energy_without_thermal_terms_by_ωB97M-V_kJ_per_mol": -200.7, "centre": "Si2", "centre's_charge": 1.85, "centre's_neighbours": [{"atoms": "Si2–O5", "group": "O(Si), which leaves", "length_ang": 1.717, "bond_order": 0.59, "charge": -1.04, "hydrogen_bonds_accepted": 0}, {"atoms": "Si2–N1", "group": "NH₃", "length_ang": 1.949, "bond_order": 0.45, "charge": -0.75, "hydrogen_bonds_accepted": 0, "angle_from_the_leaving_atom": 89}, {"atoms": "Si2–N3", "group": "NH₃", "length_ang": 1.948, "bond_order": 0.46, "charge": -0.75, "hydrogen_bonds_accepted": 0, "angle_from_the_leaving_atom": 89}, {"atoms": "Si2–O4", "group": "OH₂", "length_ang": 1.839, "bond_order": 0.44, "charge": -0.71, "hydrogen_bonds_accepted": 0, "angle_from_the_leaving_atom": 87}, {"atoms": "Si2–F7", "group": "F", "length_ang": 1.7, "bond_order": 0.51, "charge": -0.63, "hydrogen_bonds_accepted": 0, "angle_from_the_leaving_atom": 94}, {"atoms": "Si2–O10", "group": "OH", "length_ang": 1.722, "bond_order": 0.62, "charge": -0.95, "hydrogen_bonds_accepted": 0, "angle_from_the_leaving_atom": 173}]}, {"point": "saddle 5", "what": "Between the two ends of its descents, H20 moves from O4 to O9.", "unstable_mode_per_cm": "208i", "that_mode_mostly_changes": ["O4–H20", "O9–H20"], "free_energy_at_25_C_kJ_per_mol": {"ωB97M-V": -92.3, "PBE0-D3(BJ)": -83.4, "r²SCAN-D4": -93.9, "LC-ωPBE-D3(BJ)": -92.6, "ωB97M-V in C-PCM": -97.2}, "energy_without_thermal_terms_by_ωB97M-V_kJ_per_mol": -181.6, "note": "By ωB97M-V, with the thermal terms, it lies under a neighbouring minimum, and so is no barrier from that side.", "centre": "Si2", "centre's_charge": 1.84, "centre's_neighbours": [{"atoms": "Si2–O5", "group": "O(Si), which leaves", "length_ang": 1.747, "bond_order": 0.55, "charge": -1.01, "hydrogen_bonds_accepted": 1}, {"atoms": "Si2–N1", "group": "NH₃", "length_ang": 1.947, "bond_order": 0.46, "charge": -0.76, "hydrogen_bonds_accepted": 0, "angle_from_the_leaving_atom": 90}, {"atoms": "Si2–N3", "group": "NH₃", "length_ang": 1.955, "bond_order": 0.44, "charge": -0.75, "hydrogen_bonds_accepted": 0, "angle_from_the_leaving_atom": 88}, {"atoms": "Si2–O4", "group": "OH", "length_ang": 1.778, "bond_order": 0.51, "charge": -0.8, "hydrogen_bonds_accepted": 1, "angle_from_the_leaving_atom": 89}, {"atoms": "Si2–F7", "group": "F", "length_ang": 1.716, "bond_order": 0.49, "charge": -0.64, "hydrogen_bonds_accepted": 0, "angle_from_the_leaving_atom": 91}, {"atoms": "Si2–O10", "group": "OH", "length_ang": 1.73, "bond_order": 0.62, "charge": -0.95, "hydrogen_bonds_accepted": 0, "angle_from_the_leaving_atom": 177}], "other_changing_bonds": [{"atoms": "O4–H20", "length_ang": 1.27, "bond_order": 0.36}, {"atoms": "O9–H20", "length_ang": 1.15, "bond_order": 0.48}]}, {"point": "intermediate 5", "what": "an adduct", "molecules": "Si₂H₁₁N₂O₃F + Cl⁻ + H₃O⁺ + H₂O", "free_energy_at_25_C_kJ_per_mol": {"ωB97M-V": -90.2, "PBE0-D3(BJ)": -81.2, "r²SCAN-D4": -91.6, "LC-ωPBE-D3(BJ)": -90.1, "ωB97M-V in C-PCM": -95.1}, "energy_without_thermal_terms_by_ωB97M-V_kJ_per_mol": -181.1, "centre": "Si2", "centre's_charge": 1.84, "centre's_neighbours": [{"atoms": "Si2–O5", "group": "O(Si), which leaves", "length_ang": 1.751, "bond_order": 0.55, "charge": -1.01, "hydrogen_bonds_accepted": 1}, {"atoms": "Si2–N1", "group": "NH₃", "length_ang": 1.949, "bond_order": 0.45, "charge": -0.76, "hydrogen_bonds_accepted": 0, "angle_from_the_leaving_atom": 90}, {"atoms": "Si2–N3", "group": "NH₃", "length_ang": 1.955, "bond_order": 0.44, "charge": -0.75, "hydrogen_bonds_accepted": 0, "angle_from_the_leaving_atom": 88}, {"atoms": "Si2–O4", "group": "OH", "length_ang": 1.767, "bond_order": 0.53, "charge": -0.83, "hydrogen_bonds_accepted": 1, "angle_from_the_leaving_atom": 90}, {"atoms": "Si2–F7", "group": "F", "length_ang": 1.72, "bond_order": 0.49, "charge": -0.64, "hydrogen_bonds_accepted": 0, "angle_from_the_leaving_atom": 90}, {"atoms": "Si2–O10", "group": "OH", "length_ang": 1.732, "bond_order": 0.61, "charge": -0.96, "hydrogen_bonds_accepted": 0, "angle_from_the_leaving_atom": 178}]}, {"point": "saddle 6", "what": "Between the two ends of its descents, H20 moves from O9 to O5.", "unstable_mode_per_cm": "539i", "that_mode_mostly_changes": ["O9–H20", "O5–H20"], "free_energy_at_25_C_kJ_per_mol": {"ωB97M-V": -83.0, "PBE0-D3(BJ)": -74.1, "r²SCAN-D4": -85.2, "LC-ωPBE-D3(BJ)": -82.5, "ωB97M-V in C-PCM": -84.9}, "energy_without_thermal_terms_by_ωB97M-V_kJ_per_mol": -173.2, "note": "By ωB97M-V, with the thermal terms, it lies under a neighbouring minimum, and so is no barrier from that side.", "centre": "Si2", "centre's_charge": 1.83, "centre's_neighbours": [{"atoms": "Si2–O5", "group": "OH(Si), which leaves", "length_ang": 1.868, "bond_order": 0.43, "charge": -0.91, "hydrogen_bonds_accepted": 0}, {"atoms": "Si2–N1", "group": "NH₃", "length_ang": 1.941, "bond_order": 0.46, "charge": -0.75, "hydrogen_bonds_accepted": 0, "angle_from_the_leaving_atom": 88}, {"atoms": "Si2–N3", "group": "NH₃", "length_ang": 1.943, "bond_order": 0.46, "charge": -0.76, "hydrogen_bonds_accepted": 0, "angle_from_the_leaving_atom": 87}, {"atoms": "Si2–O4", "group": "OH", "length_ang": 1.725, "bond_order": 0.61, "charge": -0.91, "hydrogen_bonds_accepted": 1, "angle_from_the_leaving_atom": 91}, {"atoms": "Si2–F7", "group": "F", "length_ang": 1.708, "bond_order": 0.48, "charge": -0.63, "hydrogen_bonds_accepted": 0, "angle_from_the_leaving_atom": 85}, {"atoms": "Si2–O10", "group": "OH", "length_ang": 1.721, "bond_order": 0.62, "charge": -0.95, "hydrogen_bonds_accepted": 0, "angle_from_the_leaving_atom": 173}], "other_changing_bonds": [{"atoms": "O5–H20", "length_ang": 1.205, "bond_order": 0.41}, {"atoms": "O9–H20", "length_ang": 1.213, "bond_order": 0.42}]}, {"point": "intermediate 6", "what": "an adduct", "molecules": "Si₂H₁₂N₂O₃F⁺ + Cl⁻ + 2 H₂O", "free_energy_at_25_C_kJ_per_mol": {"ωB97M-V": -82.6, "PBE0-D3(BJ)": -70.3, "r²SCAN-D4": -79.2, "LC-ωPBE-D3(BJ)": -79.8, "ωB97M-V in C-PCM": -85.7}, "energy_without_thermal_terms_by_ωB97M-V_kJ_per_mol": -178.7, "centre": "Si2", "centre's_charge": 1.84, "centre's_neighbours": [{"atoms": "Si2–O5", "group": "OH(Si), which leaves", "length_ang": 1.94, "bond_order": 0.37, "charge": -0.85, "hydrogen_bonds_accepted": 0}, {"atoms": "Si2–N1", "group": "NH₃", "length_ang": 1.935, "bond_order": 0.46, "charge": -0.75, "hydrogen_bonds_accepted": 0, "angle_from_the_leaving_atom": 87}, {"atoms": "Si2–N3", "group": "NH₃", "length_ang": 1.936, "bond_order": 0.47, "charge": -0.76, "hydrogen_bonds_accepted": 0, "angle_from_the_leaving_atom": 86}, {"atoms": "Si2–O4", "group": "OH", "length_ang": 1.711, "bond_order": 0.63, "charge": -0.91, "hydrogen_bonds_accepted": 1, "angle_from_the_leaving_atom": 90}, {"atoms": "Si2–F7", "group": "F", "length_ang": 1.698, "bond_order": 0.49, "charge": -0.62, "hydrogen_bonds_accepted": 0, "angle_from_the_leaving_atom": 82}, {"atoms": "Si2–O10", "group": "OH", "length_ang": 1.708, "bond_order": 0.64, "charge": -0.95, "hydrogen_bonds_accepted": 0, "angle_from_the_leaving_atom": 173}]}, {"point": "saddle 7", "what": "Between the two ends of its descents, Si2–O5 breaks.", "unstable_mode_per_cm": "70i", "that_mode_mostly_changes": ["Si2–O5"], "free_energy_at_25_C_kJ_per_mol": {"ωB97M-V": -79.1, "PBE0-D3(BJ)": -62.9, "r²SCAN-D4": -71.5, "LC-ωPBE-D3(BJ)": -71.9, "ωB97M-V in C-PCM": -80.6}, "energy_without_thermal_terms_by_ωB97M-V_kJ_per_mol": -167.6, "centre": "Si2", "centre's_charge": 1.86, "centre's_neighbours": [{"atoms": "Si2–O5", "group": "OH(Si), which leaves", "length_ang": 2.349, "bond_order": 0.18, "charge": -0.88, "hydrogen_bonds_accepted": 0}, {"atoms": "Si2–N1", "group": "NH₃", "length_ang": 1.915, "bond_order": 0.48, "charge": -0.75, "hydrogen_bonds_accepted": 0, "angle_from_the_leaving_atom": 84}, {"atoms": "Si2–N3", "group": "NH₃", "length_ang": 1.929, "bond_order": 0.48, "charge": -0.76, "hydrogen_bonds_accepted": 0, "angle_from_the_leaving_atom": 82}, {"atoms": "Si2–O4", "group": "OH", "length_ang": 1.677, "bond_order": 0.69, "charge": -0.94, "hydrogen_bonds_accepted": 0, "angle_from_the_leaving_atom": 81}, {"atoms": "Si2–F7", "group": "F", "length_ang": 1.675, "bond_order": 0.53, "charge": -0.61, "hydrogen_bonds_accepted": 0, "angle_from_the_leaving_atom": 77}, {"atoms": "Si2–O10", "group": "OH", "length_ang": 1.67, "bond_order": 0.69, "charge": -0.95, "hydrogen_bonds_accepted": 0, "angle_from_the_leaving_atom": 175}]}, {"point": "the products' complex", "molecules": "SiH₈N₂O₂F⁺ + SiH₄O + Cl⁻ + 2 H₂O", "free_energy_at_25_C_kJ_per_mol": {"ωB97M-V": -104.8, "PBE0-D3(BJ)": -98.5, "r²SCAN-D4": -103.6, "LC-ωPBE-D3(BJ)": -100.6, "ωB97M-V in C-PCM": -110.7}, "energy_without_thermal_terms_by_ωB97M-V_kJ_per_mol": -188.3, "centre": "Si2", "centre's_charge": 1.9, "centre's_neighbours": [{"atoms": "Si2–O5", "group": "OH(Si), which leaves", "length_ang": 3.753, "bond_order": 0, "charge": -0.9, "hydrogen_bonds_accepted": 1}, {"atoms": "Si2–N1", "group": "NH₃", "length_ang": 1.935, "bond_order": 0.46, "charge": -0.76, "hydrogen_bonds_accepted": 0}, {"atoms": "Si2–N3", "group": "NH₃", "length_ang": 1.944, "bond_order": 0.47, "charge": -0.77, "hydrogen_bonds_accepted": 0}, {"atoms": "Si2–O4", "group": "OH", "length_ang": 1.637, "bond_order": 0.77, "charge": -0.94, "hydrogen_bonds_accepted": 0}, {"atoms": "Si2–F7", "group": "F", "length_ang": 1.641, "bond_order": 0.57, "charge": -0.61, "hydrogen_bonds_accepted": 0}, {"atoms": "Si2–O10", "group": "OH", "length_ang": 1.64, "bond_order": 0.76, "charge": -0.94, "hydrogen_bonds_accepted": 0}]}], "another_path": {"mechanism": "associative: the centre takes a new group, and the bond breaks afterwards", "points": ["the reactants' complex", {"point": "saddle 8", "what": "Between the two ends of its descents, Si2–O10 forms.", "unstable_mode_per_cm": "115i", "that_mode_mostly_changes": ["Si2–O10"], "free_energy_at_25_C_kJ_per_mol": {"ωB97M-V": -8.8, "PBE0-D3(BJ)": -6.4, "r²SCAN-D4": -6.5, "LC-ωPBE-D3(BJ)": -6.5, "ωB97M-V in C-PCM": -19.8}, "energy_without_thermal_terms_by_ωB97M-V_kJ_per_mol": -87.1, "centre": "Si2", "centre's_charge": 1.84, "centre's_neighbours": [{"atoms": "Si2–O5", "group": "O(Si), which leaves", "length_ang": 1.625, "bond_order": 0.73, "charge": -1.01, "hydrogen_bonds_accepted": 0}, {"atoms": "Si2–N1", "group": "NH₃", "length_ang": 1.871, "bond_order": 0.52, "charge": -0.78, "hydrogen_bonds_accepted": 0, "angle_from_the_leaving_atom": 98}, {"atoms": "Si2–N3", "group": "NH₂", "length_ang": 1.717, "bond_order": 0.79, "charge": -1.02, "hydrogen_bonds_accepted": 1, "angle_from_the_leaving_atom": 120}, {"atoms": "Si2–O4", "group": "OH", "length_ang": 1.627, "bond_order": 0.8, "charge": -0.91, "hydrogen_bonds_accepted": 0, "angle_from_the_leaving_atom": 116}, {"atoms": "Si2–O10", "group": "OH₂", "length_ang": 2.306, "bond_order": 0.21, "charge": -0.73, "hydrogen_bonds_accepted": 0, "angle_from_the_leaving_atom": 85}]}, {"point": "intermediate 7", "what": "an adduct", "molecules": "Si₂H₁₁N₂O₃⁺ + HF + Cl⁻ + 2 H₂O", "free_energy_at_25_C_kJ_per_mol": {"ωB97M-V": -26.5, "PBE0-D3(BJ)": -26.1, "r²SCAN-D4": -27.6, "LC-ωPBE-D3(BJ)": -28.7, "ωB97M-V in C-PCM": -33.5}, "energy_without_thermal_terms_by_ωB97M-V_kJ_per_mol": -107.0, "centre": "Si2", "centre's_charge": 1.82, "centre's_neighbours": [{"atoms": "Si2–O5", "group": "O(Si), which leaves", "length_ang": 1.652, "bond_order": 0.69, "charge": -1.02, "hydrogen_bonds_accepted": 0}, {"atoms": "Si2–N1", "group": "NH₃", "length_ang": 1.947, "bond_order": 0.45, "charge": -0.76, "hydrogen_bonds_accepted": 0, "angle_from_the_leaving_atom": 89}, {"atoms": "Si2–N3", "group": "NH₂", "length_ang": 1.737, "bond_order": 0.76, "charge": -1.01, "hydrogen_bonds_accepted": 1, "angle_from_the_leaving_atom": 116}, {"atoms": "Si2–O4", "group": "OH", "length_ang": 1.649, "bond_order": 0.76, "charge": -0.92, "hydrogen_bonds_accepted": 0, "angle_from_the_leaving_atom": 119}, {"atoms": "Si2–O10", "group": "OH₂", "length_ang": 1.889, "bond_order": 0.42, "charge": -0.71, "hydrogen_bonds_accepted": 0, "angle_from_the_leaving_atom": 91}]}, {"point": "saddle 9", "what": "Between the two ends of its descents, H14 moves from O9 to N3, H20 moves from F7 to O9, H22 moves from O10 to O11 and H26 moves from O11 to F7.", "unstable_mode_per_cm": "900i", "that_mode_mostly_changes": ["N3–H14", "O9–H14"], "free_energy_at_25_C_kJ_per_mol": {"ωB97M-V": -12.0, "PBE0-D3(BJ)": -20.7, "r²SCAN-D4": -25.0, "LC-ωPBE-D3(BJ)": -22.1, "ωB97M-V in C-PCM": -19.5}, "energy_without_thermal_terms_by_ωB97M-V_kJ_per_mol": -84.3, "centre": "Si2", "centre's_charge": 1.85, "centre's_neighbours": [{"atoms": "Si2–O5", "group": "O(Si), which leaves", "length_ang": 1.637, "bond_order": 0.7, "charge": -1.02, "hydrogen_bonds_accepted": 0}, {"atoms": "Si2–N1", "group": "NH₃", "length_ang": 1.952, "bond_order": 0.45, "charge": -0.77, "hydrogen_bonds_accepted": 0, "angle_from_the_leaving_atom": 89}, {"atoms": "Si2–N3", "group": "NH₂", "length_ang": 1.782, "bond_order": 0.66, "charge": -0.92, "hydrogen_bonds_accepted": 1, "angle_from_the_leaving_atom": 113}, {"atoms": "Si2–O4", "group": "OH", "length_ang": 1.644, "bond_order": 0.78, "charge": -0.91, "hydrogen_bonds_accepted": 0, "angle_from_the_leaving_atom": 123}, {"atoms": "Si2–O10", "group": "OH₂", "length_ang": 1.845, "bond_order": 0.46, "charge": -0.72, "hydrogen_bonds_accepted": 0, "angle_from_the_leaving_atom": 93}], "other_changing_bonds": [{"atoms": "N3–H14", "length_ang": 1.337, "bond_order": 0.39}, {"atoms": "F7–H20", "length_ang": 1.306, "bond_order": 0.28}, {"atoms": "O9–H14", "length_ang": 1.183, "bond_order": 0.46}, {"atoms": "O9–H20", "length_ang": 1.084, "bond_order": 0.56}, {"atoms": "O10–H22", "length_ang": 1.037, "bond_order": 0.62}, {"atoms": "O11–H22", "length_ang": 1.49, "bond_order": 0.21}]}, {"point": "intermediate 8", "what": "an adduct", "molecules": "Si₂H₁₁N₂O₃⁺ + HF + Cl⁻ + 2 H₂O", "free_energy_at_25_C_kJ_per_mol": {"ωB97M-V": -87.1, "PBE0-D3(BJ)": -84.2, "r²SCAN-D4": -89.0, "LC-ωPBE-D3(BJ)": -87.6, "ωB97M-V in C-PCM": -92.3}, "energy_without_thermal_terms_by_ωB97M-V_kJ_per_mol": -172.9, "centre": "Si2", "centre's_charge": 1.85, "centre's_neighbours": [{"atoms": "Si2–O5", "group": "O(Si), which leaves", "length_ang": 1.645, "bond_order": 0.69, "charge": -1.02, "hydrogen_bonds_accepted": 0}, {"atoms": "Si2–N1", "group": "NH₃", "length_ang": 1.966, "bond_order": 0.45, "charge": -0.76, "hydrogen_bonds_accepted": 0, "angle_from_the_leaving_atom": 90}, {"atoms": "Si2–N3", "group": "NH₃", "length_ang": 1.945, "bond_order": 0.45, "charge": -0.76, "hydrogen_bonds_accepted": 0, "angle_from_the_leaving_atom": 90}, {"atoms": "Si2–O4", "group": "OH", "length_ang": 1.648, "bond_order": 0.76, "charge": -0.93, "hydrogen_bonds_accepted": 0, "angle_from_the_leaving_atom": 119}, {"atoms": "Si2–O10", "group": "OH", "length_ang": 1.659, "bond_order": 0.72, "charge": -0.9, "hydrogen_bonds_accepted": 1, "angle_from_the_leaving_atom": 120}]}, {"point": "saddle 10", "what": "Between the two ends of its descents, Si2–F7 forms and H20 moves from F7 to O9.", "unstable_mode_per_cm": "157i", "that_mode_mostly_changes": ["Si2–F7", "O9–H20", "F7–H20"], "free_energy_at_25_C_kJ_per_mol": {"ωB97M-V": -47.1, "PBE0-D3(BJ)": -37.9, "r²SCAN-D4": -48.8, "LC-ωPBE-D3(BJ)": -44.2, "ωB97M-V in C-PCM": -50.2}, "energy_without_thermal_terms_by_ωB97M-V_kJ_per_mol": -135.0, "centre": "Si2", "centre's_charge": 1.83, "centre's_neighbours": [{"atoms": "Si2–O5", "group": "O(Si), which leaves", "length_ang": 1.666, "bond_order": 0.66, "charge": -1.03, "hydrogen_bonds_accepted": 0}, {"atoms": "Si2–N1", "group": "NH₃", "length_ang": 1.943, "bond_order": 0.47, "charge": -0.76, "hydrogen_bonds_accepted": 0, "angle_from_the_leaving_atom": 97}, {"atoms": "Si2–N3", "group": "NH₃", "length_ang": 1.935, "bond_order": 0.46, "charge": -0.75, "hydrogen_bonds_accepted": 0, "angle_from_the_leaving_atom": 97}, {"atoms": "Si2–O4", "group": "OH", "length_ang": 1.694, "bond_order": 0.67, "charge": -0.88, "hydrogen_bonds_accepted": 1, "angle_from_the_leaving_atom": 103}, {"atoms": "Si2–F7", "group": "F", "length_ang": 2.38, "bond_order": 0.15, "charge": -0.6, "hydrogen_bonds_accepted": 1, "angle_from_the_leaving_atom": 175}, {"atoms": "Si2–O10", "group": "OH", "length_ang": 1.692, "bond_order": 0.67, "charge": -0.93, "hydrogen_bonds_accepted": 0, "angle_from_the_leaving_atom": 98}], "other_changing_bonds": [{"atoms": "F7–H20", "length_ang": 1.15, "bond_order": 0.4}, {"atoms": "O9–H20", "length_ang": 1.202, "bond_order": 0.43}]}, "intermediate 5", "saddle 6", "intermediate 6", "saddle 7", "the products' complex"]}, "net_reaction": {"about": "That bond's reaction with the neutral reagent, between separate molecules in the continuum with no explicit water, each at 1 mol/L but for water, which is pure. Against eight measured equilibria, ωB97M-V's net reactions are 28 kJ/mol (109%) too favourable for the four in which HF replaces a borate's OH, and 6 (47%) off on average for the rest. Against the NBS tables (Wagman et al., J. Phys. Chem. Ref. Data 11, Suppl. 2, 1982), ωB97M-V in SMD hydrates a lone HF 14 kJ/mol (43%) too weakly, and a water 4 kJ/mol (16%) too strongly, which by itself makes the side with HF too high.", "smiles": "F + N[Si](N)(O)O[SiH3] >> N[Si](N)(O)F + O[SiH3]", "free_energy_at_25_C_kJ_per_mol": {"ωB97M-V": -36.8, "PBE0-D3(BJ)": -34.5, "r²SCAN-D4": -38.9, "LC-ωPBE-D3(BJ)": -34.2, "CCSD(T)": -34.3, "ωB97M-V in C-PCM": -33.5}, "energy_without_thermal_terms_by_ωB97M-V_kJ_per_mol": -30.0}, "other_saddles_or_held_points": {"about": "These are the structures' own B3LYP-D4 energies, with no thermal terms, above the reactants' complex. None is on the paths above.", "list": [{"between": ["intermediate 8", "an adduct"], "is_a_saddle": true, "energy_kJ_per_mol": -2.1, "changing_bonds_ang": ["F–H 1.45", "O–H 1.17", "O–H 1.26", "O–H 1.03"]}, {"between": ["intermediate 3", "intermediate 1"], "is_a_saddle": true, "energy_kJ_per_mol": 1.2, "changing_bonds_ang": ["N–H 2.63", "O–H 1.44", "O–H 1.06"]}, {"between": ["intermediate 8", "intermediate 4"], "is_a_saddle": true, "energy_kJ_per_mol": 5.8, "changing_bonds_ang": ["Si–F 2.30", "F–H 1.15", "O–H 1.20"]}, {"between": ["the reactants' complex", "an adduct"], "is_a_saddle": true, "energy_kJ_per_mol": 21.7, "changing_bonds_ang": ["Si–O 2.77"]}]}, "starts_in_the_search": 10635, "doubts": ["Some of these results are doubtful; see the notes after them."], "series": ["Si–OSiH₃, with OH or NH₂ on the centre, in which what changes is the number of NH₂ groups on the centre", "Si(NH₂)₂(OH)–OSiH₃ with each etchant"], "structures_ang": {"the separate cluster": ["N 0.724 0.107 1.628", "Si -0.572 0.125 0.525", "N -0.948 1.754 0.217", "O -1.983 -0.631 0.955", "O -0.111 -0.798 -0.753", "Si 1.092 -1.103 -1.828", "H 1.263 -0.742 1.788", "H 0.705 0.691 2.461", "H -1.824 2.013 -0.232", "H -0.217 2.435 0.027", "H -2.483 -0.242 1.688", "H 0.589 -2.088 -2.815", "H 2.276 -1.665 -1.131", "H 1.488 0.143 -2.530"], "the reactants' complex": ["N 0.991 0.449 -1.268", "Si 1.169 -0.009 0.361", "N -0.280 0.716 1.202", "O 1.142 -1.607 0.563", "O 2.429 0.581 1.171", "Si 3.781 1.514 1.346", "F -1.835 2.449 -0.379", "Cl -2.819 -1.203 1.630", "O -1.051 -2.857 -0.310", "O -1.319 -0.938 -2.351", "O -3.095 0.514 -0.980", "H 1.675 0.072 -1.928", "H 0.835 1.437 -1.479", "H -0.039 1.081 2.132", "H -0.718 1.500 0.673", "H 0.377 -2.145 0.212", "H 3.494 2.574 2.339", "H 4.135 2.118 0.041", "H 4.882 0.649 1.827", "H -2.412 1.613 -0.663", "H -1.058 0.026 1.356", "H -1.127 -3.823 -0.254", "H -1.283 -1.744 -1.792", "H -0.523 -0.432 -2.061", "H -2.488 -0.028 -1.566", "H -1.712 -2.491 0.329", "H -3.153 -0.017 -0.148"], "saddle 1": ["N -1.781 1.562 -1.809", "Si -0.435 0.666 -1.350", "N 0.387 0.562 -3.037", "O 0.739 1.413 -0.527", "O -0.533 -0.938 -1.086", "Si -1.625 -2.069 -0.577", "F -1.664 0.716 0.686", "Cl 1.507 2.194 3.443", "O -0.587 0.116 2.684", "O 2.499 0.338 1.182", "O 1.199 -1.812 2.274", "H -2.510 1.834 -1.158", "H -1.954 1.858 -2.765", "H -0.201 0.107 -3.746", "H 1.257 0.018 -2.992", "H 0.984 -2.509 1.636", "H -1.337 -3.314 -1.328", "H -3.008 -1.625 -0.867", "H -1.466 -2.329 0.871", "H 0.048 0.840 2.958", "H 0.642 1.484 -3.412", "H -0.006 -0.686 2.524", "H -1.120 0.428 1.658", "H 2.338 0.966 1.934", "H 3.435 0.435 0.947", "H 1.386 0.938 0.060", "H 1.805 -1.195 1.800"], "intermediate 1": ["N -0.126 -1.387 -0.215", "Si -0.394 -0.359 1.191", "N -1.244 0.977 0.036", "O 0.716 0.843 1.567", "O -1.818 -0.433 2.038", "Si -2.369 -1.298 3.329", "F 0.391 -1.487 2.210", "Cl 0.130 2.706 -2.532", "O 2.004 -0.691 -1.551", "O 2.328 1.665 -0.555", "O 0.970 0.017 -3.819", "H 1.147 -0.999 -0.989", "H -0.829 -1.341 -0.956", "H 2.244 0.229 -1.162", "H 1.604 0.171 -4.537", "H 1.367 0.574 2.233", "H -1.584 -0.993 4.551", "H -2.310 -2.755 3.059", "H -3.780 -0.900 3.546", "H 1.657 -0.488 -2.489", "H -0.672 1.351 -0.740", "H -1.524 1.789 0.594", "H -2.107 0.618 -0.387", "H 0.022 -2.371 0.016", "H 1.708 2.132 -1.166", "H 0.677 0.919 -3.528", "H 1.792 1.512 0.257"], "saddle 2": ["N -1.048 -1.421 -0.878", "Si -0.730 0.269 -0.778", "N -1.296 0.239 1.109", "O 0.810 0.787 -0.211", "O -1.832 1.484 -0.997", "Si -2.313 2.432 -2.258", "F -0.163 0.330 -2.371", "Cl 3.313 -0.305 -1.390", "O 1.564 0.899 2.082", "O 1.504 -2.530 0.010", "O 1.430 -1.647 2.568", "H -1.679 -1.885 -0.228", "H -1.124 -1.836 -1.804", "H -0.805 -0.452 1.687", "H -2.296 0.024 1.178", "H 1.496 -2.032 1.650", "H -3.382 3.321 -1.747", "H -2.852 1.607 -3.366", "H -1.189 3.257 -2.761", "H 1.164 0.871 0.895", "H -1.173 1.148 1.567", "H 2.478 1.229 2.100", "H 1.597 -0.078 2.359", "H 0.622 -2.222 -0.310", "H 2.140 -1.930 -0.441", "H 1.625 0.505 -0.744", "H 2.139 -2.064 3.080"], "intermediate 2": ["N -0.855 -1.292 -1.165", "Si -0.892 0.179 -0.280", "N -1.670 -0.776 1.252", "O 0.441 0.542 0.774", "O -2.159 1.231 -0.162", "Si -2.618 2.625 -0.919", "F -0.125 1.049 -1.506", "Cl 3.918 -0.808 -1.436", "O 2.568 1.562 -0.064", "O 1.634 -2.564 -0.194", "O 1.322 -1.352 2.182", "H -1.480 -2.064 -0.943", "H -0.687 -1.245 -2.169", "H -2.620 -1.091 1.032", "H -1.757 -0.166 2.072", "H 0.792 -0.179 1.445", "H -3.900 3.047 -0.308", "H -2.817 2.398 -2.370", "H -1.605 3.689 -0.720", "H 1.294 1.015 0.375", "H -1.150 -1.606 1.557", "H 2.440 2.267 -0.717", "H 3.038 0.827 -0.551", "H 0.811 -2.183 -0.580", "H 2.362 -2.048 -0.617", "H 1.556 -1.914 1.390", "H 2.160 -1.143 2.624"], "saddle 3": ["N -0.859 -1.300 -1.116", "Si -0.890 0.180 -0.233", "N -1.731 -0.763 1.280", "O 0.406 0.506 0.846", "O -2.158 1.242 -0.158", "Si -2.597 2.610 -0.969", "F -0.104 1.031 -1.469", "Cl 3.864 -0.797 -1.468", "O 2.597 1.594 0.012", "O 1.628 -2.563 -0.206", "O 1.409 -1.322 2.065", "H -1.509 -2.054 -0.903", "H -0.698 -1.248 -2.121", "H -2.682 -1.062 1.043", "H -1.820 -0.149 2.096", "H 0.883 -0.349 1.509", "H -3.891 3.054 -0.400", "H -2.769 2.337 -2.417", "H -1.589 3.682 -0.786", "H 1.211 1.003 0.462", "H -1.230 -1.601 1.597", "H 2.489 2.320 -0.622", "H 3.035 0.863 -0.502", "H 0.791 -2.191 -0.579", "H 2.346 -2.049 -0.655", "H 1.600 -1.916 1.259", "H 2.268 -1.057 2.435"], "intermediate 3": ["N -2.230 1.031 -0.254", "Si -0.816 0.530 0.940", "N 0.538 0.035 2.232", "O 0.167 1.603 0.176", "O -0.993 -1.027 0.498", "Si -0.758 -2.613 0.174", "F -1.731 1.056 2.191", "Cl 2.808 -1.285 0.229", "O 1.181 0.157 -2.117", "O -1.481 -0.315 -2.747", "O 2.801 1.805 0.728", "H -3.128 0.622 0.026", "H -2.035 0.681 -1.211", "H 1.331 -0.445 1.765", "H 0.927 0.828 2.753", "H 3.225 2.306 0.014", "H 0.026 -3.250 1.259", "H -0.061 -2.777 -1.120", "H -2.090 -3.262 0.098", "H 0.863 0.863 -1.522", "H 0.168 -0.617 2.932", "H -0.506 -0.258 -2.608", "H 1.685 -0.427 -1.507", "H -2.370 2.044 -0.313", "H -1.638 0.117 -3.600", "H 3.005 0.859 0.531", "H 1.112 1.739 0.452"], "saddle 4": ["N 2.156 -0.770 -1.083", "Si 0.442 -0.471 -0.279", "N -1.409 -0.114 0.090", "O 0.862 1.121 -0.179", "O 0.756 -1.229 1.157", "Si 0.838 -2.762 1.770", "F -0.110 -1.651 -1.295", "Cl -1.182 2.914 1.367", "O 0.340 0.778 3.306", "O -0.305 0.728 -2.815", "O -1.725 2.900 -1.788", "H 2.194 -0.367 -2.026", "H 2.911 -0.328 -0.548", "H -1.893 -0.942 0.453", "H -1.555 0.655 0.764", "H -2.681 2.814 -1.927", "H -0.497 -3.405 1.711", "H 1.808 -3.564 0.985", "H 1.285 -2.651 3.175", "H 0.548 0.097 2.641", "H -1.907 0.164 -0.763", "H -1.620 2.943 -0.812", "H 0.248 1.756 0.254", "H 2.391 -1.763 -1.182", "H -0.949 0.176 -3.281", "H -0.825 1.498 -2.489", "H -0.122 1.472 2.794"], "intermediate 4": ["N 1.996 -0.844 -1.417", "Si 0.164 -0.590 -0.801", "N -1.648 -0.365 -0.122", "O 0.623 1.120 -0.306", "O 0.665 -1.091 0.763", "Si 0.821 -2.500 1.567", "F -0.234 -2.166 -1.299", "Cl -2.493 2.401 1.645", "O 0.509 1.791 2.219", "O -0.280 0.107 -2.311", "O -0.951 3.091 -0.986", "H 2.148 -0.442 -2.346", "H 2.678 -0.412 -0.787", "H -1.934 -1.159 0.457", "H -1.794 0.479 0.457", "H -1.504 2.894 -1.758", "H -0.485 -3.197 1.716", "H 1.764 -3.425 0.883", "H 1.353 -2.204 2.921", "H 0.586 1.037 2.825", "H -2.325 -0.302 -0.887", "H -1.548 2.977 -0.206", "H 0.677 1.299 0.688", "H 2.243 -1.836 -1.480", "H -0.643 -0.537 -2.934", "H 0.068 1.871 -0.693", "H -0.458 2.002 2.194"], "saddle 5": ["N 1.246 0.688 -1.576", "Si -0.337 -0.332 -1.085", "N -1.876 -1.397 -0.521", "O -1.095 1.131 -0.417", "O 0.366 -0.658 0.480", "Si 1.584 -1.680 0.895", "F 0.383 -1.748 -1.734", "Cl 2.683 2.460 0.844", "O -0.246 2.415 1.447", "O -1.093 0.033 -2.598", "O -0.743 0.228 2.837", "H 1.020 1.392 -2.284", "H 1.689 1.191 -0.785", "H -2.192 -1.140 0.418", "H -2.676 -1.284 -1.150", "H -0.409 1.740 2.170", "H 1.169 -3.104 0.807", "H 2.788 -1.482 0.050", "H 1.942 -1.391 2.306", "H -0.643 1.846 0.530", "H -1.656 -2.397 -0.495", "H -1.698 0.073 2.900", "H -1.572 1.661 -1.072", "H 1.970 0.091 -1.987", "H -0.896 -0.612 -3.289", "H -0.464 -0.195 1.989", "H 0.756 2.467 1.323"], "intermediate 5": ["N 1.246 0.692 -1.569", "Si -0.340 -0.332 -1.085", "N -1.877 -1.409 -0.537", "O -1.107 1.117 -0.427", "O 0.362 -0.661 0.485", "Si 1.564 -1.703 0.894", "F 0.399 -1.747 -1.724", "Cl 2.654 2.502 0.860", "O -0.258 2.433 1.447", "O -1.081 0.014 -2.612", "O -0.695 0.271 2.835", "H 1.020 1.393 -2.278", "H 1.680 1.198 -0.776", "H -2.138 -1.232 0.437", "H -2.703 -1.219 -1.111", "H -0.412 1.744 2.169", "H 1.134 -3.122 0.796", "H 2.775 -1.512 0.056", "H 1.923 -1.427 2.307", "H -0.637 1.892 0.566", "H -1.686 -2.412 -0.614", "H -1.645 0.101 2.933", "H -1.597 1.627 -1.087", "H 1.975 0.098 -1.975", "H -0.869 -0.636 -3.295", "H -0.433 -0.171 1.989", "H 0.747 2.500 1.315"], "saddle 6": ["N 1.107 0.131 -1.902", "Si -0.604 -0.121 -1.022", "N -2.229 -0.493 -0.023", "O -0.398 1.422 -0.280", "O 0.316 -0.954 0.374", "Si 0.721 -2.577 0.460", "F -0.685 -1.692 -1.687", "Cl -1.824 1.542 2.581", "O 0.980 0.384 2.277", "O -1.461 0.467 -2.393", "O 1.995 2.244 0.679", "H 1.153 1.048 -2.355", "H 1.907 0.077 -1.265", "H -2.394 -1.495 0.104", "H -2.234 -0.061 0.917", "H 0.114 0.788 2.566", "H -0.485 -3.433 0.504", "H 1.603 -2.967 -0.662", "H 1.464 -2.718 1.735", "H 0.658 -0.290 1.321", "H -3.047 -0.126 -0.518", "H 1.964 3.175 0.948", "H -0.887 1.585 0.553", "H 1.261 -0.566 -2.636", "H -1.624 1.418 -2.336", "H 1.488 1.138 1.856", "H 1.138 2.073 0.207"], "intermediate 6": ["N 1.091 0.144 -1.907", "Si -0.626 -0.094 -1.047", "N -2.219 -0.494 -0.022", "O -0.389 1.412 -0.268", "O 0.339 -0.975 0.386", "Si 0.740 -2.617 0.465", "F -0.680 -1.671 -1.675", "Cl -1.894 1.594 2.514", "O 0.993 0.403 2.393", "O -1.487 0.488 -2.404", "O 2.028 2.258 0.658", "H 1.150 1.067 -2.348", "H 1.886 0.076 -1.265", "H -2.344 -1.497 0.149", "H -2.242 -0.022 0.900", "H 0.120 0.808 2.620", "H -0.485 -3.440 0.499", "H 1.608 -2.977 -0.673", "H 1.482 -2.756 1.738", "H 0.622 -0.394 1.213", "H -3.053 -0.183 -0.530", "H 1.992 3.201 0.877", "H -0.890 1.583 0.558", "H 1.245 -0.546 -2.648", "H -1.643 1.442 -2.364", "H 1.495 1.135 1.960", "H 1.162 2.057 0.221"], "saddle 7": ["N 1.872 0.143 -1.694", "Si 0.109 -0.148 -1.006", "N -1.419 -0.702 0.032", "O 0.236 1.349 -0.261", "O 1.244 -0.799 0.944", "Si 1.898 -2.298 1.261", "F 0.388 -1.778 -1.273", "Cl -2.283 2.136 1.434", "O 0.173 0.619 2.924", "O -0.725 0.163 -2.420", "O -2.530 2.248 -1.823", "H 1.982 1.106 -2.027", "H 2.594 -0.004 -0.980", "H -1.168 -1.311 0.816", "H -1.950 0.087 0.440", "H -0.581 1.129 2.553", "H 0.848 -3.345 1.301", "H 2.872 -2.595 0.189", "H 2.583 -2.246 2.576", "H 0.913 -0.237 1.706", "H -2.068 -1.235 -0.555", "H -2.554 2.282 -0.843", "H -0.508 1.664 0.292", "H 2.095 -0.479 -2.477", "H -1.343 0.923 -2.336", "H -3.441 2.041 -2.083", "H 0.760 1.288 3.309"], "the products' complex": ["N 1.977 1.036 -2.682", "Si 0.641 0.204 -1.557", "N -0.638 -0.767 -0.462", "O -0.506 0.780 -2.573", "O 0.941 -0.008 2.178", "Si 2.152 -0.915 2.852", "F 1.328 -1.242 -1.918", "Cl -3.100 1.116 0.787", "O -3.162 0.457 -2.261", "O 1.243 1.035 -0.278", "O -1.482 0.062 3.221", "H 1.918 0.719 -3.655", "H 1.878 2.056 -2.700", "H -1.146 -1.475 -1.002", "H -0.186 -1.262 0.314", "H 0.028 0.000 2.595", "H 1.745 -2.338 2.973", "H 3.312 -0.798 1.940", "H 2.516 -0.407 4.199", "H -3.472 -0.453 -2.388", "H -1.357 -0.153 -0.035", "H -2.053 0.374 2.476", "H -1.475 0.607 -2.441", "H 2.931 0.840 -2.361", "H 1.059 0.720 0.642", "H -1.812 -0.824 3.436", "H -3.280 0.635 -1.298"], "saddle 8": ["N 0.786 -2.080 -0.663", "Si -0.268 -0.544 -0.497", "N -0.458 -0.605 1.209", "O 0.848 0.427 -1.173", "O -1.483 -1.006 -1.473", "Si -3.041 -1.515 -1.625", "F 2.311 2.655 1.821", "Cl 3.582 -1.707 0.880", "O 1.898 0.382 2.364", "O -1.509 1.379 -0.218", "O 0.684 2.987 -0.278", "H 1.698 -1.994 -0.153", "H 0.327 -2.932 -0.321", "H 1.013 0.109 1.987", "H -1.224 -0.072 1.617", "H 0.845 3.801 -0.778", "H -3.142 -2.309 -2.870", "H -3.939 -0.338 -1.704", "H -3.416 -2.349 -0.457", "H 2.140 1.627 2.057", "H -0.411 -1.526 1.646", "H -0.896 2.149 -0.145", "H 0.837 1.397 -0.991", "H 1.024 -2.259 -1.646", "H -2.053 1.569 -0.999", "H 1.306 2.991 0.487", "H 2.541 -0.237 1.920"], "intermediate 7": ["N -1.556 -2.389 -0.191", "Si -1.079 -0.507 -0.341", "N -0.779 -0.418 1.368", "O -2.539 -0.253 -1.067", "O 0.205 -0.947 -1.282", "Si 1.373 -0.239 -2.201", "F 3.060 1.011 1.721", "Cl -3.027 2.802 -1.444", "O 1.867 -1.065 1.803", "O -0.623 1.316 -0.531", "O 1.034 2.640 0.931", "H -0.813 -2.954 0.233", "H -2.407 -2.550 0.358", "H 0.896 -0.853 1.624", "H -0.831 0.501 1.807", "H 1.792 2.092 1.237", "H 0.775 0.563 -3.296", "H 2.184 -1.334 -2.786", "H 2.249 0.628 -1.378", "H 2.566 0.099 1.744", "H -1.239 -1.096 1.975", "H 0.035 1.808 0.073", "H -2.821 0.671 -1.262", "H -1.730 -2.790 -1.118", "H -1.353 1.953 -0.802", "H 0.613 2.968 1.741", "H 2.146 -1.655 1.084"], "saddle 9": ["N -1.456 -2.328 0.041", "Si -1.120 -0.405 -0.005", "N -0.600 -0.470 1.698", "O -2.683 -0.218 -0.479", "O 0.101 -0.676 -1.062", "Si 1.063 -0.201 -2.302", "F 3.066 0.975 1.301", "Cl -3.188 2.760 -1.212", "O 1.856 -0.996 1.898", "O -0.846 1.419 0.015", "O 1.419 2.531 0.147", "H -0.635 -2.873 0.327", "H -2.228 -2.600 0.660", "H 0.702 -0.760 1.782", "H -0.705 0.420 2.191", "H 1.787 2.787 -0.712", "H 0.931 -1.181 -3.406", "H 2.469 -0.168 -1.836", "H 0.667 1.143 -2.789", "H 2.422 -0.116 1.617", "H -1.055 -1.185 2.273", "H 0.086 1.872 0.042", "H -2.999 0.685 -0.723", "H -1.709 -2.661 -0.895", "H -1.529 2.019 -0.417", "H 2.101 1.927 0.579", "H 2.083 -1.701 1.270"], "intermediate 8": ["N -0.641 -1.419 -0.914", "Si -0.218 -0.398 0.712", "N 0.193 0.601 2.329", "O 1.212 -1.195 0.907", "O -1.567 -1.008 1.430", "Si -3.170 -0.900 1.749", "F -0.261 1.043 -2.799", "Cl 2.454 -2.167 -1.781", "O 2.101 0.781 -2.635", "O -0.296 1.053 -0.088", "O 2.282 2.169 -0.310", "H -0.894 -2.380 -0.664", "H -1.437 -1.041 -1.438", "H 1.060 1.140 2.245", "H -0.545 1.268 2.576", "H 2.309 1.313 -1.821", "H -3.549 -2.044 2.611", "H -3.947 -0.948 0.485", "H -3.465 0.373 2.452", "H 0.792 0.915 -2.769", "H 0.310 -0.020 3.136", "H 2.305 3.134 -0.405", "H 1.629 -1.617 0.118", "H 0.153 -1.499 -1.567", "H -0.435 1.059 -1.060", "H 1.345 1.951 -0.113", "H 2.279 -0.164 -2.385"], "saddle 10": ["N -1.377 -0.612 -1.522", "Si -0.909 0.501 0.001", "N -0.116 1.767 1.230", "O 0.425 -0.481 0.355", "O -2.083 -0.068 1.037", "Si -2.168 -1.269 2.152", "F 0.615 1.416 -1.581", "Cl 1.197 -2.674 -1.774", "O 2.535 0.094 -1.891", "O -1.795 1.765 -0.691", "O 3.030 0.247 0.716", "H -0.886 -1.518 -1.584", "H -2.385 -0.799 -1.522", "H 0.612 2.319 0.764", "H -0.811 2.432 1.580", "H 2.939 0.126 -0.976", "H -1.895 -2.592 1.535", "H -3.540 -1.268 2.712", "H -1.195 -1.044 3.252", "H 1.556 0.778 -1.760", "H 0.326 1.323 2.041", "H 3.527 -0.463 1.151", "H 0.633 -1.235 -0.238", "H -1.173 -0.124 -2.399", "H -1.330 2.240 -1.393", "H 2.080 -0.023 0.773", "H 2.188 -0.839 -1.970"]}, "notes_on_the_results": {"doubts": ["Another path's highest level is nearly as low, and its barrier differs by over 10 kJ/mol. Which of the two is taken is uncertain."]}, "run_times": ["search by a learned potential (OrbMol-v2) plus a model of solvation (27 atoms): 629 s on 32 vCPUs (AMD EPYC).", "convergence of saddles, with the descents to their ends, by B3LYP-D4 in C-PCM water, in PySCF, 14 runs (27 atoms): 296 to 793 s each on 8 vCPUs (AMD EPYC, Intel Xeon).", "relaxation of the lowest candidates by B3LYP-D4 in C-PCM water, in PySCF, 11 runs (27 atoms): 56 to 506 s each on 8 vCPUs (AMD EPYC, Intel Xeon).", "vibrations by B3LYP-D4 in C-PCM water, in PySCF, 21 runs (14 to 27 atoms): 98 to 1,387 s each on 16 vCPUs (AMD EPYC, Intel Xeon).", "def2-TZVPD single points in PySCF, in four functionals in SMD water, and in ωB97M-V also in C-PCM and a vacuum, 28 runs (2 to 27 atoms): 11 to 1,359 s each on 4 vCPUs (AMD EPYC, Intel Xeon).", "search by a learned potential (OrbMol-v2) plus a model of solvation, 2 runs (13 to 14 atoms): 141 to 255 s each on 16 vCPUs (AMD EPYC, Intel Xeon).", "relaxation of the lowest candidates by B3LYP-D4 in C-PCM water, in PySCF, 5 runs (2 to 14 atoms): 12 to 258 s each on 4 vCPUs (AMD EPYC).", "vibrations by B3LYP-D4 in C-PCM water, in PySCF, 4 runs (2 to 13 atoms): 7 to 166 s each on 4 vCPUs (AMD EPYC).", "search by a learned potential (OrbMol-v2) plus a model of solvation, 3 runs (2 to 10 atoms): 11 to 41 s each on 4 vCPUs (AMD EPYC)."]}